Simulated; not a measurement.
{"formula": "SrAg2FeF8", "space_group": "P2/m", "property": "electric field gradients and quadrupole couplings", "method": {"name": "r²SCAN+U (U = 2.5 eV on Fe)", "program": "dft", "known_error": "In our tests on 74 crystals, none a known magnet or with a U, 83 quadrupole couplings lay typically 10% from the measured ones, but small ones can be far off, and in four salts with nearly degenerate d orbitals Fe's Mössbauer splittings were mostly 1.6 to 3 times too large."}, "notes": ["The gradients are for atoms at rest. Vzz is the tensor's principal value of largest size. A coupling is the size of eQVzz/h, for the isotope's tabulated quadrupole moment Q (Stone, IAEA, INDC(NDS)-0833, 2021). A site's number counts its element's sites in the structure's order.", "The gradients are those of the magnetic state, whose order, uneven filling of the orbitals or slight distortion can give a site a gradient or an asymmetry that the structure's symmetry forbids. Where it makes a site's atoms differ, the largest is given. An NQR line leaves out the hyperfine field of that order, which would split it.", "The remaining notes are on the crystal's structure and ground state.", "r²SCAN+U can choose the wrong magnetic order, or give one to a crystal that really has none."], "caution": "Some of these results are doubtful; see the notes after them.", "structure": {"cell": {"a": 4.524, "b": 7.098, "c": 5.365, "beta": 95.77}, "sites": [["Ag", "2i", 0, 0.2602, 0], ["Sr", "1g", 0.5, 0, 0.5], ["Fe", "1h", 0.5, 0.5, 0.5], ["F", "2m", 0.0268, 0, 0.2402], ["F", "2n", 0.1283, 0.5, 0.2758], ["F", "4o", 0.3924, 0.2948, 0.7139]], "relaxed_in": "r²SCAN+U (U = 2.5 eV on Fe)", "starting_structure": "a calculated one from the Alexandria database"}, "values": {"sites": {"Ag": {"Vzz_1e21_V_per_m2": -9.94, "asymmetry": 0.62}, "Sr": {"Vzz_1e21_V_per_m2": 7.26, "asymmetry": 0.66, "Vzz_axis": "at 79° to its shortest bond (to F)", "isotope": "87Sr", "quadrupole_coupling_size_MHz": 53.6, "highest_NQR_line_MHz": 8.61}, "Fe": {"Vzz_1e21_V_per_m2": 4.44, "asymmetry": 0.29}, "F1": {"Vzz_1e21_V_per_m2": 9.7, "asymmetry": 0.06}, "F2": {"Vzz_1e21_V_per_m2": -7.85, "asymmetry": 0.83}, "F3": {"Vzz_1e21_V_per_m2": 6.43, "asymmetry": 0.36}}}, "ground_state": {"method": "r²SCAN+U", "program": "dft", "energy_above_hull_meV_per_atom": 59, "magnetic_order": "antiferromagnetic"}, "notes_on_the_results": {"notes": ["Where the asymmetry is near 1, Vzz's sign and axis say little.", "The remaining notes are on the crystal's structure and ground state.", "The electrons with a U may settle in several states, and this is the lowest that a search found in this cell.", "The crystal has moments on Ag, which has no U, and in our tests on such compounds the gap in r²SCAN+U was typically a third of HSE06's."]}, "run_times": {"this_property": ["r²SCAN+U single point with electric field gradients (24 atoms, 120 k-points, spin-polarised): 29 s on 16 vCPUs (AMD EPYC)."]}}